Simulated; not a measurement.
{"formula": "NaIn3Cr2Cl9", "space_group": "C2/m", "property": "effective masses", "method": {"name": "r²SCAN+U+rVV10 without spin–orbit coupling or phonons, as the bare bands' conductivity masses, averaged over each edge's carriers at 300 K", "program": "The DFT code and BoltzTraP2 26.3.1", "known_error": "We have no test on magnets, whose masses depend strongly on the functional and the U."}, "notes": ["A carrier's mass is the harmonic mean over directions.", "The distance to the next band is the least at one k-point, among the states within 0.1 eV of the edge.", "A density-of-states mass is that of one band with both spins which would hold as many carriers.", "Spin–orbit coupling on its heavy atoms can change the masses markedly.", "The moments are held in their order, which a real crystal may have lost at 300 K. Another order, even of nearly the same energy, can halve or double a heavy mass.", "These masses can depend strongly on the U, and with the same U two codes differed by a quarter in one of our tests. Real carriers in such a crystal may hop as small polarons, which are left out.", "Coordinates of k are in the reciprocal axes of the conventional cell.", "The remaining notes are on the crystal's structure and ground state.", "In our tests on five chlorides and bromides, the gap in r²SCAN with a U was up to 1.5 eV too narrow.", "r²SCAN+U+rVV10 can choose the wrong magnetic order, or give one to a crystal that really has none."], "caution": "Some of these results are doubtful; see the notes after them.", "values": {"electron_mass_mₑ": 0.91, "electron_masses_by_direction_mₑ": {"at 9° from [10−1]": 0.48, "along b": 1.6, "at 26° from the normal to the ab plane": 1.9}, "electron_density_of_states_mass_mₑ": 0.79, "effective_density_of_conduction_states_at_300_K_per_cm3": 1.8e+19, "conduction_bottom_at": "zone-boundary point k = (1, 0, −0.5)", "distance_to_the_next_conduction_band_of_its_spin_eV": 0.14, "distance_to_the_conduction_bottom_of_the_other_spin_eV": 2.14, "hole_mass_mₑ": 1.4, "hole_masses_by_direction_mₑ": {"along [10−1]": 0.59, "along b": 4.2, "at 20° from [101]": 5.0}, "hole_density_of_states_mass_mₑ": 1.1, "effective_density_of_valence_states_at_300_K_per_cm3": 3.1e+19, "valence_top_at": "zone-boundary point k = (1, 0, −0.5)", "distance_to_the_next_valence_band_of_its_spin_eV": 1.11, "distance_to_the_valence_top_of_the_other_spin_eV": 1.24}, "structure": {"cell": {"a": 12.265, "b": 6.941, "c": 8.619, "beta": 90.56}, "sites": [["Na", "2a", 0, 0, 0], ["In", "2c", 0, 0, 0.5], ["In", "4i", 0.3241, 0, 0.1395], ["Cr", "4i", 0.3343, 0, 0.6611], ["Cl", "2d", 0, 0.5, 0.5], ["Cl", "4f", 0.25, 0.25, 0.5], ["Cl", "4i", 0.1729, 0, 0.8242], ["Cl", "8j", 0.0885, 0.2608, 0.1833]], "relaxed_in": "r²SCAN+U+rVV10 (U = 1 eV on Cr)", "starting_structure": "a calculated one from the Alexandria database"}, "ground_state": {"method": "r²SCAN+U+rVV10", "program": "dft", "energy_above_hull_meV_per_atom": 49, "magnetic_order": "ferromagnetic", "kind_of_order_is_decided_in_this_method": false}, "notes_on_the_results": {"notes": ["The gap of these bands, 0.27 eV, is well under HSE06's, 0.52, but HSE06 can overstate the gaps of such compounds, so either may be the nearer.", "The real crystal may be a metal, without these band edges.", "The remaining notes are on the crystal's structure and ground state.", "The crystal's relaxation began in space group P-3m1 with 15 atoms in the primitive cell, and didn't keep that symmetry.", "The magnetic order is undecided, since the lowest states are too close to rank with confidence."]}, "run_times": {"this_property": ["r²SCAN+U+rVV10 single point with band energies, 6 runs (15 atoms, 120 k-points, spin-polarised): from 15 s (bands at 46 k-points) to 83 s (bands at 278 k-points) on 16 vCPUs, summing to 5.7 min.", "BoltzTraP2, band interpolation and Boltzmann transport (15 atoms, 3 bands, 710 irreducible k-points): 20 s on 4 vCPUs (Intel Xeon).", "Together these used 92 vCPU-minutes."]}}